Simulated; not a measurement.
{"reaction": "Zr(NiPr2)4 → Zr(NiPr2)3 + NiPr2", "what": "Loss of NiPr2 from tetrakis(diisopropylamido)zirconium as a radical, in the gas", "ligands": {"NiPr2": "diisopropylamido"}, "about": "Each species is calculated as one uncharged molecule in vacuum, in its lowest form found, whatever its form in a real solid, liquid or vapour. Molecules are chosen to fill series, and some have never been made.", "series": ["Loss of NiPr2 from M(NiPr2)4 as a radical, in the gas", "Loss of X from ZrX4 as a radical, in the gas", "Loss of NiPr2 from Zr(NiPr2)Z3 as a radical, in the gas"], "method": {"program": "The DFT code, in Gaussian basis sets, with all electrons and scalar relativity (X2C).", "structures": "Shapes, conformers and spins were searched with the learned potential OrbMol-v2. The lowest few of each spin were then relaxed in PBE0-D3(BJ), which also gave the harmonic vibrations. That used x2c-TZVPPall on C and H, and the energies' basis on other atoms.", "energies": "Single points on those structures, each with a search for lower electronic states, in x2c-TZVPPall (quadruple zeta from K on) with added diffuse functions, and with no counterpoise correction. Open shells are unrestricted, and so is a singlet where that lowers it. Each species has the spin that is lowest in ωB97M-V, which is the main method. ωB97M(2) is a double hybrid. Its second-order term can fail badly for a partly filled d shell, above all in the first row.", "thermal_terms": "An ideal gas at 1 bar, of rigid rotors with PBE0-D3(BJ)'s unscaled harmonic vibrations. The entropy of modes under about 100 cm⁻¹ is damped by Grimme's formula. Only one conformer counts, so entropies and free energies of floppy molecules are rough. All the methods share these terms, and the spin–orbit shift.", "charges_and_bond_orders": "Intrinsic charges and spin populations come from the DFT code's own form of intrinsic atomic orbitals, and bond orders are Wiberg–Mayer indices in similar orbitals.", "spin_orbit_coupling": "Its shift is that of self-consistent two-component PBE0, in a triple-zeta basis with spin–orbit core potentials on heavy atoms. A light degenerate radical has its first-order lowering instead, and a free F, Cl or Br atom has its hydride's shift plus that lowering (an atom's from the DFT code's built-in PBE atom)."}, "check_against_measurements": "This reaction counts as unchecked, as the check had too few cases like it. On 30 measured transition metals' bond enthalpies (nearly all to F, Cl or methyl, and none of them to Zr or Hf), ωB97M-V is off by a mean of 18 kJ/mol (4.8%), and passes the marks that were set beforehand.", "check_of_the_search": "Of 139 random reactions that were searched again, with 2.5 times the effort and other random starts, 0 of 263 species and 2 of 32 saddles came out over 4 kJ/mol lower. The largest fall in a barrier was 41 kJ/mol (13%). The reaction enthalpies moved by a mean of 0.1 kJ/mol (0.04%). That leaves out 1 whose repeat hadn't ended.", "doubts": ["Some of these results are doubtful; see the notes after them."], "products_less_reactants": {"enthalpy_at_298_K_kJ_per_mol": {"ωB97M-V": 344.4, "PBE0-D3(BJ)": 318.5, "r²SCAN-D4": 296.8, "ωB97M(2)": 342.8}, "agreement": "The 4 values agree on its sign. They span 48 kJ/mol, or 14% of ωB97M-V's.", "its_parts_kJ_per_mol": {"ωB97M-V electronic energy": 359.6, "spin–orbit shift": -0.1, "PBE0-D3(BJ) zero-point energy": -17.9, "heating to 298 K": 2.7}, "PBE0-D3(BJ)_entropy_at_298_K_J_per_mol_K": 242, "ωB97M-V_Gibbs_energy_at_1_bar_kJ_per_mol": {"298 K": 272, "500 K": 224, "700 K": 178}, "D3(BJ)_dispersion's_part_of_PBE0's_value_kJ_per_mol": 65.5}, "the_broken_bond_in_PBE0-D3(BJ)": {"ligand": "NiPr2", "distances_Å": {"Zr–N": 2.088}, "bond_order": 0.91, "relaxed_force_constant_N_per_m": 245, "ligand's_intrinsic_charge_e": -0.36, "ligand's_Bader_charge_e": -0.61, "electronic_energy_to_part_the_unrelaxed_fragments_kJ_per_mol": 401, "their_relaxation_afterwards_kJ_per_mol": {"the rest": -40, "the ligand": -28}}, "ceilings_on_the_rate": {"method": "A rough ceiling, as no path was searched: the equilibrium constant, times the rate at which the two products would rejoin if every collision of hard spheres 5 Å across did so, and at most kT/h. A barrier to rejoining, a change of spin or the need to line up makes the real rate lower, perhaps by powers of ten. It's the forward rate alone, in the high-pressure limit, so a small molecule at a reactor's pressure can be far slower, and a surface far faster. The rates aren't checked against measurements, and an error of 10 kJ/mol changes one 8-fold at 300 °C. The methods share their entropies, whose error can be tenfold too, and isn't in the spread.", "200 °C": {"log10_of_the_rate_per_s": {"ωB97M-V": -15.8, "PBE0-D3(BJ)": -13.0, "r²SCAN-D4": -10.6, "ωB97M(2)": -15.6}, "spread_across_methods_in_powers_of_ten": 5.3, "in_ωB97M-V": {"set_by": "the products' parting", "ΔH_kJ_per_mol": 343, "log10_of_the_prefactor_of_exp(−ΔH/RT)_per_s": 22.0}}, "300 °C": {"log10_of_the_rate_per_s": {"ωB97M-V": -9.3, "PBE0-D3(BJ)": -6.9, "r²SCAN-D4": -5.0, "ωB97M(2)": -9.1}, "spread_across_methods_in_powers_of_ten": 4.3, "in_ωB97M-V": {"set_by": "the products' parting", "ΔH_kJ_per_mol": 341, "log10_of_the_prefactor_of_exp(−ΔH/RT)_per_s": 21.8}}, "400 °C": {"log10_of_the_rate_per_s": {"ωB97M-V": -4.7, "PBE0-D3(BJ)": -2.7, "r²SCAN-D4": -1.0, "ωB97M(2)": -4.6}, "spread_across_methods_in_powers_of_ten": 3.7, "in_ωB97M-V": {"set_by": "the products' parting", "ΔH_kJ_per_mol": 340, "log10_of_the_prefactor_of_exp(−ΔH/RT)_per_s": 21.7}}}, "species": [{"species": "Zr(NiPr2)4", "name": "tetrakis(diisopropylamido)zirconium", "formula": "C24H56N4Zr", "spin": "singlet", "starts_relaxed": {"by the learned potential": 104, "by DFT, until clearly higher": 1}, "in_PBE0-D3(BJ)": {"bonds_to_the_centre": [{"ligand": "NiPr2", "count": 3, "distances_Å": {"Zr–N": 2.074}, "bond_order": 0.91, "relaxed_force_constant_N_per_m": 246, "ligand's_intrinsic_charge_e": -0.33}, {"ligand": "NiPr2", "count": 1, "distances_Å": {"Zr–N": 2.088}, "bond_order": 0.91, "relaxed_force_constant_N_per_m": 245, "ligand's_intrinsic_charge_e": -0.36}], "angles_degrees": {"N–Zr–N": [106, 107, 108, 109, 117]}, "centre's_charge_e": {"intrinsic": 1.36, "Bader": 2.4}, "dipole_moment_D": 0.54, "highest_filled_level_eV": -5.45, "orbital_gap_eV": 5.14, "zero_point_energy_kJ_per_mol": 2048.7, "entropy_at_298_K_J_per_mol_K": 947, "strongest_harmonic_infrared_bands_[cm⁻¹,km/mol]": [[1209, 171], [1218, 180], [1227, 140], [3053, 296], [3122, 264]], "atoms_Å": "Zr 0.000 0.000 0.000; C -1.804 1.319 3.372; C -1.708 1.290 1.848; C -2.805 2.179 1.264; N -1.641 -0.048 1.268; C -2.761 -0.924 1.582; C -2.498 -1.856 2.766; C -3.174 -1.753 0.376; H -1.669 2.336 3.745; H -1.060 0.679 3.843; H -2.791 0.979 3.694; H -0.752 1.787 1.591; H -3.794 1.752 1.443; H -2.786 3.167 1.730; H -2.673 2.303 0.192; H -3.622 -0.299 1.853; H -1.766 -2.620 2.500; H -3.419 -2.369 3.056; H -2.123 -1.317 3.633; H -3.958 -2.465 0.645; H -2.319 -2.320 0.000; H -3.549 -1.123 -0.429; C -0.142 3.349 -1.313; C -0.338 2.255 -2.352; C 0.865 2.177 -3.289; N -0.645 0.978 -1.721; C -1.728 0.230 -2.363; C -1.494 -0.064 -3.845; C -3.103 0.870 -2.195; H 0.639 3.066 -0.606; H 0.145 4.293 -1.782; H -1.059 3.514 -0.746; H -1.198 2.554 -2.965; H 0.709 1.437 -4.073; H 1.052 3.143 -3.767; H 1.763 1.895 -2.741; H -1.774 -0.746 -1.858; H -2.264 -0.743 -4.217; H -0.522 -0.521 -4.025; H -1.551 0.852 -4.436; H -3.365 0.962 -1.144; H -3.870 0.267 -2.688; H -3.133 1.866 -2.644; C 1.718 3.045 2.048; C 2.199 1.602 1.924; C 1.871 0.811 3.182; N 1.716 0.941 0.714; C 2.761 0.720 -0.292; C 3.790 -0.330 0.122; C 3.476 1.998 -0.728; H 2.169 3.526 2.919; H 1.984 3.624 1.164; H 0.634 3.098 2.167; H 3.293 1.651 1.872; H 0.808 0.575 3.225; H 2.128 1.378 4.079; H 2.419 -0.131 3.207; H 2.258 0.326 -1.192; H 3.316 -1.296 0.286; H 4.301 -0.035 1.042; H 4.553 -0.451 -0.651; H 4.106 2.388 0.074; H 4.126 1.796 -1.582; H 2.771 2.777 -1.012; C 2.059 -2.698 -2.377; C 0.665 -2.224 -1.979; C -0.392 -3.148 -2.589; N 0.514 -1.948 -0.548; C 0.979 -2.976 0.373; C 1.127 -2.393 1.769; C 0.094 -4.220 0.439; H 2.831 -2.038 -1.978; H 2.149 -2.708 -3.466; H 2.261 -3.712 -2.026; H 0.533 -1.252 -2.466; H -0.186 -4.199 -2.387; H -0.412 -3.026 -3.674; H -1.387 -2.919 -2.204; H 1.981 -3.310 0.066; H 0.181 -1.984 2.131; H 1.443 -3.159 2.479; H 1.865 -1.593 1.783; H -0.932 -3.949 0.697; H 0.071 -4.764 -0.502; H 0.468 -4.903 1.206"}}, {"species": "Zr(NiPr2)3", "name": "tris(diisopropylamido)zirconium", "formula": "C18H42N3Zr", "spin": "doublet", "⟨S²⟩_in_ωB97M-V": 0.752, "starts_relaxed": {"by the learned potential": 56, "by DFT, until clearly higher": 2}, "in_PBE0-D3(BJ)": {"bonds_to_the_centre": [{"ligand": "NiPr2", "count": 1, "distances_Å": {"Zr–N": 2.039}, "bond_order": 1.02, "relaxed_force_constant_N_per_m": 286, "ligand's_intrinsic_charge_e": -0.3}, {"ligand": "NiPr2", "count": 1, "distances_Å": {"Zr–N": 2.091}, "bond_order": 0.89, "relaxed_force_constant_N_per_m": 233, "ligand's_intrinsic_charge_e": -0.37}, {"ligand": "NiPr2", "count": 1, "distances_Å": {"Zr–N": 2.051}, "bond_order": 0.97, "relaxed_force_constant_N_per_m": 270, "ligand's_intrinsic_charge_e": -0.31}], "angles_degrees": {"N–Zr–N": [113, 114, 116]}, "centre's_charge_e": {"intrinsic": 0.98, "Bader": 1.88}, "centre's_intrinsic_spin_population": 0.97, "dipole_moment_D": 0.63, "highest_filled_level_eV": -3.58, "orbital_gap_eV": 3.02, "zero_point_energy_kJ_per_mol": 1528.2, "entropy_at_298_K_J_per_mol_K": 800, "strongest_harmonic_infrared_bands_[cm⁻¹,km/mol]": [[1211, 125], [1230, 170], [3039, 129], [3048, 150], [3122, 350]], "atoms_Å": "Zr 0.000 0.000 0.000; C -0.929 -3.320 1.520; C 0.115 -2.222 1.702; C 1.047 -2.553 2.863; N -0.469 -0.888 1.774; C -1.248 -0.575 2.961; C -2.591 0.032 2.582; C -0.485 0.354 3.899; H -1.602 -3.365 2.379; H -1.529 -3.132 0.628; H -0.456 -4.300 1.419; H 0.735 -2.240 0.778; H 1.812 -1.787 2.988; H 0.486 -2.627 3.798; H 1.542 -3.512 2.700; H -1.452 -1.504 3.508; H -3.187 -0.678 2.005; H -3.160 0.315 3.470; H -2.441 0.924 1.968; H -1.067 0.572 4.798; H -0.268 1.297 3.394; H 0.464 -0.087 4.203; C -2.316 3.785 0.081; C -1.027 3.047 -0.269; C -0.021 3.260 0.849; N -1.219 1.623 -0.502; C -2.330 1.281 -1.371; C -2.159 1.787 -2.800; C -2.514 -0.230 -1.363; H -2.091 4.822 0.339; H -2.798 3.317 0.944; H -3.032 3.801 -0.741; H -0.617 3.525 -1.176; H 0.224 4.320 0.950; H -0.436 2.915 1.799; H 0.904 2.711 0.667; H -3.263 1.706 -0.975; H -2.030 2.869 -2.827; H -3.031 1.539 -3.411; H -1.277 1.333 -3.260; H -1.623 -0.758 -1.754; H -2.724 -0.600 -0.354; H -3.337 -0.541 -2.006; C 2.520 2.264 -1.861; C 2.078 0.811 -1.697; C 2.911 -0.113 -2.579; N 1.992 0.379 -0.304; C 3.243 0.306 0.431; C 3.081 0.920 1.814; C 3.769 -1.123 0.538; H 2.509 2.553 -2.915; H 3.537 2.410 -1.492; H 1.858 2.934 -1.314; H 1.047 0.764 -2.103; H 3.963 -0.087 -2.286; H 2.555 -1.141 -2.500; H 2.853 0.198 -3.625; H 4.003 0.893 -0.100; H 3.995 0.818 2.402; H 2.831 1.980 1.743; H 2.269 0.425 2.353; H 3.894 -1.573 -0.447; H 3.069 -1.743 1.101; H 4.732 -1.148 1.053"}}, {"species": "NiPr2", "name": "diisopropylaminyl radical", "formula": "C6H14N", "smiles": "CC(C)[N]C(C)C", "spin": "doublet", "⟨S²⟩_in_ωB97M-V": 0.754}], "notes_on_the_results": {"doubts": ["Without the double hybrid the functionals' values of the reaction energy still span 48 kJ/mol, and no CCSD(T) decides between them."]}, "run_times": ["search over shapes, conformers and spins, with the learned potential OrbMol-v2, 3 runs (21 to 85 atoms): 61 to 4,351 s each on 4 vCPUs (AMD EPYC).", "PBE0-D3(BJ) relaxations and vibrations, in the DFT code (85 atoms): 95 s on one H200.", "single points in four functionals, with PBE0's charges and bond orders, in the DFT code (85 atoms): 71 s on one H200.", "PBE0-D3(BJ) relaxations and vibrations, in the DFT code (64 atoms): 4,254 s on 32 vCPUs (AMD EPYC).", "single points in four functionals, with PBE0's charges and bond orders, in the DFT code (64 atoms): 1,578 s on 32 vCPUs (Intel Xeon).", "PBE0-D3(BJ) relaxations and vibrations, in the DFT code (21 atoms): 71 s on 8 vCPUs (AMD EPYC).", "single points in four functionals, with PBE0's charges and bond orders, in the DFT code (21 atoms): 65 s on 8 vCPUs (AMD EPYC).", "PBE0 single points without and with spin–orbit coupling, in the DFT code, 2 runs (64 to 85 atoms): 164 to 772 s each on 32 vCPUs (Intel Xeon).", "PBE0 single points without and with spin–orbit coupling, in the DFT code (21 atoms): 93 s on 8 vCPUs (AMD EPYC).", "PBE0-D3(BJ) single points of the two unrelaxed fragments, in the DFT code (64 atoms): 31 s on 32 vCPUs (AMD EPYC)."]}